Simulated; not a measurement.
{"formula": "Mn(HSO4)2", "space_group": "P2_1/c", "property": "effective masses", "method": {"name": "r²SCAN+U without spin–orbit coupling or phonons, as the bare bands' conductivity masses, averaged over each edge's carriers at 300 K", "program": "The DFT code and BoltzTraP2 26.3.1"}, "notes": ["A carrier's mass is the harmonic mean over directions.", "The distance to the next band is the least at one k-point, among the states within 0.1 eV of the edge.", "The moments are held in their order, which a real crystal may have lost at 300 K. Another order, even of nearly the same energy, can halve or double a heavy mass.", "Values are capped at 50 mₑ. A heavier mass is only rough, and the interpolation's noise can make it far too light.", "These masses can depend strongly on the U, and with the same U two codes differed by a quarter in one of our tests. Real carriers in such a crystal may hop as small polarons, which are left out.", "Coordinates of k are in the reciprocal axes of the conventional cell.", "The remaining notes are on the crystal's structure and ground state.", "In our tests on oxides of divalent Mn or Ni, the gap in r²SCAN with a U was mostly too narrow, by up to 1.8 eV.", "r²SCAN+U can choose the wrong magnetic order, or give one to a crystal that really has none."], "caution": "Some of these results are doubtful; see the notes after them.", "values": {"electron_mass_mₑ": 0.58, "electron_masses_by_direction_mₑ": {"along b": 0.55, "at 2° from the normal to the bc plane": 0.58, "at 2° from c": 0.6}, "electron_density_of_states_mass_mₑ": 0.56, "effective_density_of_conduction_states_at_300_K_per_cm3": 1.1e+19, "conduction_bottom_at": "Γ", "distance_to_the_next_conduction_band_of_its_spin_eV": 0.19, "hole_mass_mₑ": 11, "hole_masses_by_direction_mₑ": {"along a": 3.7, "normal to the ab plane": "over 50", "along b": "over 50"}, "hole_density_of_states_mass_mₑ": 12, "effective_density_of_valence_states_at_300_K_per_cm3": 9.9e+20, "valence_top_at": "zone-boundary point k = (0.5, 0.5, 0)", "distance_to_the_next_valence_band_of_its_spin_eV": 0.12}, "structure": {"cell": {"a": 5.043, "b": 8.433, "c": 8.273, "beta": 116.54}, "sites": [["Mn", "2a", 0, 0, 0], ["H", "4e", 0.4341, 0.0166, 0.6514], ["S", "4e", 0.3367, 0.6788, 0.2751], ["O", "4e", 0.0841, 0.6254, 0.3008], ["O", "4e", 0.3055, 0.6549, 0.7171], ["O", "4e", 0.3342, 0.5871, 0.1104], ["O", "4e", 0.38, 0.1507, 0.0682]], "relaxed_in": "r²SCAN+U (U = 1.7 eV on Mn)", "starting_structure": "a calculated one from the Materials Project"}, "ground_state": {"method": "r²SCAN+U", "program": "dft", "energy_above_hull_meV_per_atom": 0, "magnetic_order": "antiferromagnetic"}, "notes_on_the_results": {"notes": ["Holes, whose edge lies at the zone-boundary point k = (0.5, 0.5, 0): 3.70 mₑ along a, 410 normal to the ab plane and 420 along b, with a harmonic mean of 10.9. Their density-of-states mass, with all bands and valleys, is 11.6 mₑ. At the edge's own wavevector, the next band of its spin lies 0.25 eV lower. Among the states within 0.1 eV of the edge, that vertical distance falls to about 0.12 eV."], "on_the_method": {"known_error": "We have no test on magnets or on bands as narrow as its holes', whose masses depend strongly on the functional and the U, and whose real carriers often hop as small polarons."}}, "run_times": {"this_property": ["r²SCAN+U single point with band energies, 5 runs (26 atoms, 144 k-points, spin-polarised): from 38 s (bands at 101 k-points) to 91 s (bands at 320 k-points) on 16 vCPUs (AMD EPYC), summing to 5.2 min.", "BoltzTraP2, band interpolation and Boltzmann transport (26 atoms, 12 bands, 533 irreducible k-points): 14 s on 4 vCPUs (AMD EPYC).", "Together these used 84 vCPU-minutes."]}}